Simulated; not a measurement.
{"formula": "TlSnBr2F", "space_group": "P2_1/m", "property": "one free layer's structure and bands, and the energy to peel it off the crystal", "method": {"name": "r²SCAN+rVV10, with HSE06 for the gap that is marked so", "program": "dft", "known_error": "In our tests its exfoliation energies lay within the wide scatter of measurements for three crystals and 35% under the one measurement for a fourth, the gaps of 11 monolayers were on average a fifth narrower than tunnelling spectra give on a substrate (which itself narrows them), and the ionisation energies of three dichalcogenides were within 0.15 eV of the usual values on a substrate, so that with the narrow gaps their affinities came out 0.4 to 0.6 eV too large, while wide-gap BN's ionisation energy was 1.5 eV too small. Those tests were all without HSE06."}, "notes": ["Energies are for each Å² that the layer has in the crystal.", "X lies along the layer's a, and Y along its b.", "The layer's other figures leave out spin–orbit coupling.", "The layer was relaxed with about 14 Å of vacuum between its images, keeping its symmetry, and wasn't tested for distortions or unstable vibrations. Its cell is converged to about 0.3% by its stress, with any steps made between relaxations in fixed cells.", "The space group and the ground state are the bulk crystal's, as are the sizes of the errors in the later notes, though their warnings about the method hold for the layer too.", "The remaining notes are on the crystal's structure and ground state.", "Without spin–orbit coupling, the gap in r²SCAN+rVV10 of a halide of Tl or Pb is typically about 10% too narrow.", "With spin–orbit coupling a gap in r²SCAN+rVV10 is usually too narrow, so it needn't be nearer the real one than the gap without."], "caution": "Some of these results are doubtful; see the notes after them.", "structure": {"free_layer": {"layer_group_in_its_standard_setting": "p2_1/m11", "cell": {"a": 4.24, "b": 7.829, "gamma": 90.0}, "columns": ["element", "x", "y", "height_Å"], "atoms": [["Tl", 0.75, 0.2142, -0.802], ["Tl", 0.25, 0.7858, 0.802], ["Sn", 0.75, 0.7593, -2.877], ["Sn", 0.25, 0.2407, 2.877], ["Br", 0.25, 0.0157, -3.039], ["Br", 0.25, 0.5234, -1.835], ["Br", 0.75, 0.4766, 1.835], ["Br", 0.75, 0.9842, 3.039], ["F", 0.75, 0.8374, -0.922], ["F", 0.25, 0.1626, 0.922]], "relaxed_in": "r²SCAN+rVV10"}, "bulk_crystal": {"cell": {"a": 8.053, "b": 4.293, "c": 8.325, "beta": 108.12}, "sites": [["Tl", "2e", 0.1653, 0.25, 0.3698], ["Sn", "2e", 0.6403, 0.25, 0.1667], ["Br", "2e", 0.1343, 0.25, 0.8892], ["Br", "2e", 0.5376, 0.25, 0.6971], ["F", "2e", 0.8155, 0.25, 0.4059]], "relaxed_in": "r²SCAN+rVV10", "starting_structure": "a calculated one from the Alexandria database"}}, "values": {"exfoliation_energy_meV_per_Å2": 17.5, "exfoliation_energy_meV_per_atom": 60, "layer_band_gap_eV": 3.08, "layer_gap_is_direct": false, "layer_least_direct_gap_eV": 3.31, "layer_valence_top_at": "Γ", "layer_conduction_bottom_at": "Y", "layer_band_gap_hse06_eV": 3.54, "layer_band_gap_with_spin_orbit_eV": 2.96, "layer_ionisation_energy_eV": 5.94, "layer_electron_affinity_eV": 2.86, "layer_magnetic_order": "none", "layer_thickness_between_outermost_nuclei_Å": 6.08, "layer_strain_when_freed_percent": {"least": -2.8, "greatest": -1.2}, "layer_spacing_in_the_crystal_Å": 7.91, "shortest_contact_between_layers_Å": 3.68}, "ground_state": {"method": "r²SCAN+rVV10", "program": "dft", "energy_above_hull_meV_per_atom": 24, "magnetic_order": "none"}, "notes_on_the_results": {"notes": ["Where the edges lie is less sure than the gap, since other valleys may come close.", "In HSE06, by the DFT code, at the same positions and without spin–orbit coupling, the layer's gap is 3.54 eV, indirect by 0.19 eV. The crystal's gap in HSE06 is 3.26 eV.", "In the DFT code's r²SCAN+rVV10, the layer's gap is 2.96 eV with spin–orbit coupling and 3.08 eV without.", "The shortest contact between the crystal's layers is Sn–Sn, which may be partly a chemical bond, unlike those in the van der Waals crystals of our tests."]}, "run_times": {"this_property": ["r²SCAN+rVV10 single point, 9 runs (10 atoms): from 12 s to 27 s (both of those: 72 k-points) on 4 vCPUs (Intel Xeon), summing to 2.8 min.", "r²SCAN+rVV10 relaxation in a fixed cell, 5 runs (10 atoms, 18 k-points, cell with vacuum): from 5 s (5 steps) to 21 s (7 steps) on 16 vCPUs, summing to 56 s.", "r²SCAN+rVV10 single point with band energies, 6 runs (10 atoms, 18 k-points): from 4 s (bands at 20 k-points, cell with vacuum) to 19 s (bands at 49 k-points, cell with vacuum) on 16 vCPUs, summing to 62 s.", "HSE06 single point with band energies (10 atoms, 15 k-points, bands at 6 k-points, cell with vacuum): 15 s on 32 vCPUs (Intel Xeon).", "HSE06 single point with band energies (10 atoms, 48 k-points, bands at 5 k-points): 10 s on 16 vCPUs (AMD EPYC).", "r²SCAN+rVV10+SOC single point with band energies, 2 runs (10 atoms, 15 k-points, cell with vacuum): 26 s (bands at 14 k-points) and 32 s (with a search for the band edges over many further k-points) on 16 vCPUs (Intel Xeon).", "Together these used 69 vCPU-minutes."]}}